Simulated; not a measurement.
{"formula": "Rb2Au2P2S6", "space_group": "C2/m", "property": "band gap", "method": {"name": "HSE06, without phonons or spin–orbit coupling, but for the values that name the coupling", "program": "dft", "known_error": "In our tests on 150 semiconductors to which it gave 1 to 4 eV, HSE06 missed the measured gap by 0.3 eV on average, and was up to about 1 eV too narrow in ionic ones."}, "notes": ["HSE06's band edges were sought on its k-mesh, at points where the ground state's bands lie at or near their edges, and where its own levels pointed to a narrower gap. So a place that symmetry doesn't fix is usually taken from those bands, and is only rough.", "The change that spin–orbit coupling makes to the gap is from HSE06 made self-consistent with it.", "In our tests on 16 gaps under 4 eV, HSE06 with the coupling was 0.2 eV narrower than measured on average, and it can be 1 eV narrower in an ionic crystal.", "Coordinates of k are in the reciprocal axes of the conventional cell."], "structure": {"cell": {"a": 12.083, "b": 6.899, "c": 7.879, "beta": 114.35}, "sites": [["Rb", "4i", 0.2042, 0, 0.7343], ["Au", "4g", 0, 0.244, 0], ["P", "4i", 0.4726, 0, 0.3446], ["S", "4i", 0.2937, 0, 0.2085], ["S", "8j", 0.0604, 0.2517, 0.3177]], "relaxed_in": "r²SCAN+rVV10", "starting_structure": "a calculated one from the Open Quantum Materials Database"}, "values": {"band_gap_eV": 2.58, "gap_type": "indirect", "valence_top_at": "zone-boundary point k = (1, 0, −0.5)", "conduction_bottom_at": "near k = (0.33, 0, −0.53)", "least_direct_gap_eV": 2.65, "least_direct_gap_at": "zone-boundary point k = (1, 0, −0.5)", "band_gap_with_spin_orbit_eV": 2.49, "least_direct_gap_with_spin_orbit_eV": 2.55}, "ground_state": {"method": "r²SCAN+rVV10", "program": "dft", "energy_above_hull_meV_per_atom": 0, "band_gap_eV": 1.95, "band_gap_with_spin_orbit_eV": 1.87, "magnetic_order": "none"}, "run_times": {"this_property": ["HSE06 single point with band energies, 2 runs (12 atoms): 11 s (16 k-points, bands at 2 k-points) and 13 s (30 k-points, bands at 7 k-points) on 16 vCPUs (AMD EPYC).", "HSE06+SOC single point with band energies (12 atoms, 16 k-points, bands at 2 k-points): 47 s on 16 vCPUs (AMD EPYC).", "Together these used 19 vCPU-minutes."]}}